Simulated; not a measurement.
{"formula": "Ca2Ir2In3Al", "space_group": "Cm", "property": "Bader charges", "method": {"name": "r²SCAN, with Bader's analysis of the density", "program": "our DFT code", "known_error": "In our tests on over 100 crystals, our DFT code's and VASP's mean charges of an element differed by 0.01 e in the median, and by about 0.3 e at most, in perchlorates, where our DFT code's match a calculation with all the electrons."}, "notes": ["Sites are numbered by element in the order of the structure's list, and are given only where an element's atoms differ by 0.05 e or more.", "A Bader charge is not an oxidation state: in a salt it's usually smaller, and in an alloy it also counts how the atoms share the space.", "Our own script averages the atoms' charges, and gives any maximum of the density on a bond between two like atoms of a non-metal or metalloid to those atoms.", "Electrons between the atoms, as in an electride, count as an atom's unless the density has a maximum there.", "The values leave out spin–orbit coupling."], "structure": {"cell": {"a": 10.558, "b": 4.201, "c": 7.814, "beta": 90.38}, "sites": [["Ca", "2a", 0, 0, 0], ["Ca", "2a", 0.1275, 0, 0.5202], ["Ir", "2a", 0.2745, 0, 0.9866], ["Ir", "2a", 0.8372, 0, 0.5115], ["In", "2a", 0.4091, 0, 0.3017], ["In", "2a", 0.4213, 0, 0.7027], ["In", "2a", 0.7042, 0, 0.2014], ["Al", "2a", 0.7317, 0, 0.8108]], "relaxed_in": "r²SCAN", "starting_structure": "a calculated one from the Open Quantum Materials Database"}, "values": {"mean_charges_e": {"Ca": 1.38, "Ir": -2.18, "In": 0.06, "Al": 1.42}, "charges_of_unlike_sites_e": {"Ir1": -2.39, "Ir2": -1.97, "In1": 0.09, "In2": 0.02, "In3": 0.08}, "mean_basin_volumes_Å3": {"Ca": 14.0, "Ir": 30.5, "In": 24.2, "Al": 11.8}}, "ground_state": {"method": "r²SCAN", "program": "our DFT code", "energy_above_hull_meV_per_atom": 99, "magnetic_order": "none"}, "run_times": {"this_property": ["Our DFT code, r²SCAN single point with Bader charges (8 atoms, 540 k-points): 16 s on 16 vCPUs (AMD EPYC)."]}}